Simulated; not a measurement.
{"formula": "ZrOTe", "space_group": "P4/nmm", "property": "point defect", "of": {"defect": "Co on Zr's site"}, "method": {"name": "r²SCAN+rVV10 supercell at one k-point, searched from several starting structures in PBEsol, corrected for its size, and set against HSE06's band edges", "program": "VASP 6.6.1, with our DFT code for the band edges and the permittivity, and pydefect 0.10.1 for the correction", "known_error": "Twenty-nine levels of Ti to Cu, nearly all in tetrahedral semiconductors, were 0.2 eV from measured ones on average, but both in gaps of over 3.5 eV were 0.8 too high; formation energies were 0.5 eV off for Schottky and Frenkel pairs, nearly all in halides, and a like calculation of neutral oxygen vacancies was 0.8 eV off."}, "notes": ["Charges from +1 to −3 were calculated, in a supercell of 48 atoms whose images lie 10.3 Å apart. There, at one mean-value k-point, away from Γ, VASP relaxed 28 defect structures with PBEsol, and then, with r²SCAN+rVV10, the best at each charge that the defect held. A relaxation stops, often at its first step in the second functional, once it is predicted to gain under 4 meV more in the first or 8 meV in the second, and that gain is counted. One that runs out of steps may have up to 50 meV left. The size correction (after Kumagai and Oba) uses a static permittivity of 11 to 24 by axis.", "Where Co has a partly filled d or f shell, its levels are less sure, since r²SCAN misplaces such a shell.", "O₂ is taken as no richer than at 1000 K and 1 bar, and all else is at 0 K.", "Only the nearest neighbours are listed, so longer bonds may be left out.", "The remaining notes are on the crystal's structure and ground state.", "With spin–orbit coupling a gap in r²SCAN+rVV10 is usually too narrow, so it needn't be nearer the real one than the gap without."], "caution": "Some of these results are doubtful; see the notes after them.", "structure": {"origin_choice": 2, "cell": {"a": 3.646, "c": 8.987}, "sites": [["Zr", "2c", 0.25, 0.25, 0.1334], ["O", "2a", 0.75, 0.25, 0], ["Te", "2c", 0.25, 0.25, 0.6818]], "relaxed_in": "r²SCAN+rVV10", "starting_structure": "a calculated one from the Alexandria database"}, "values": {"host_band_gap_eV": 1.29, "stable_charges": null, "transition_levels": [{"charges": "0/-1", "above_valence_band_eV": 0.35, "below_conduction_band_eV": 0.94}, {"charges": "-1/-2", "above_valence_band_eV": null, "below_conduction_band_eV": null}, {"charges": "-2/-3", "above_valence_band_eV": null, "below_conduction_band_eV": null}], "formation_energy_with_fermi_level_at_valence_band_top_eV": {"0": 3.07, "-1": 3.42, "-2": null, "-3": 4.96}, "formation_energy_with_fermi_level_in_mid_gap_eV": null, "growth_for_these_energies": {"favours_the_defect": "most", "chemical_potentials_from_elements_at_0_K_eV": {"Co": 0.0, "Zr": -2.59}, "in_equilibrium_with": ["the phases into which the crystal would decompose, in its place", "solid ZrTe₂ from the Materials Project", "solid CoTe₂ from the Materials Project"]}, "unpaired_electrons": {"0": 3, "-1": 4, "-2": 3, "-3": 2}}, "ground_state": {"method": "r²SCAN+rVV10", "program": "our DFT code", "energy_above_hull_meV_per_atom": 21, "magnetic_order": "none"}, "notes_on_the_results": {"notes": ["Aligned by the mean electrostatic potential, HSE06's valence-band top lies 0.21 eV below r²SCAN+rVV10's, and its conduction-band bottom 0.25 eV above r²SCAN+rVV10's, whose gap is 0.84 eV with the supercell's settings. These values leave out spin–orbit coupling, which narrows the ground state's gap by 0.23 eV. Unless it is said below, a deep level stays put while those edges move, so its depth changes by that edge's shift.", "At a charge of −1 the hole has a wide orbital made of the band's own states, so that hole's energy is counted from the valence-band top, and moves with it from r²SCAN to HSE06.", "At a charge of −1, with four unpaired electrons and 72% of the atoms' spin on one Co, it has 4 O at 2.15 Å and 4 Te at 3.12 Å, where Zr had 4 O at 2.18 Å and 4 Te at 3.07 Å. At a charge of −2, with three unpaired electrons and 86% of the atoms' spin on one Co, it has 4 O at 2.12 to 2.84 Å and 3 Te at 2.62 to 2.89 Å, where Zr had 4 O at 2.18 Å and 4 Te at 3.07 Å (of which 1 Te is now 3.59 Å away), and lies 0.6 Å off the site. At a charge of 0, with three unpaired electrons and 87% of the atoms' spin on one Co, it has 4 O at 2.10 to 2.49 Å and 3 Te at 2.69 to 2.94 Å, where Zr had 4 O at 2.18 Å and 4 Te at 3.07 Å (of which 1 Te is now 3.68 Å away), and one Te atom has moved 1.2 Å off its site. At a charge of −3, with two unpaired electrons and 93% of the atoms' spin on one Co, it has 3 O at 2.05 to 2.94 Å and 3 Te at 2.56 to 3.04 Å, where Zr had 4 O at 2.18 Å and 4 Te at 3.07 Å (of which 1 O is now 2.98 Å away and 1 Te is now 3.83 Å away), and lies 0.8 Å off the site.", "These energies put the crystal 21 meV per atom above its competing phases of other formulas, which is within the functional's error, so it is taken as level with them, which narrows the chemical potentials' range or fixes them.", "The following capture's numbers are only for information, and aren't settled, since the energy of one of its two charges isn't. At a charge of −1 the defect can capture an electron from the conduction-band bottom, which frees 0.73 eV. Its luminescence isn't settled, since with the atoms held the charge of −2 came out below its relaxed state, so these numbers are only for information. The relaxation is −0.10 eV within the cell, and 0.00 eV with the correction for its size, which would put the emission's peak at 0.73 eV.", "These further numbers aren't settled. A state at a charge of +1 isn't counted, since a carrier is too loosely held for this method to be trusted on its energy. If it is counted, then by r²SCAN+rVV10's own states, at +1, 0, −1, −2 and −3, (+1/0) lies 0.10 eV above the valence-band top. A carrier in a wide orbital is counted from its band edge there, and moves with it from r²SCAN to HSE06. The energy of so spread a hole depends on the cell. At its one k-point, the perfect crystal's highest filled level lies 0.08 eV below the valence-band top.", "At a charge of −2 the search missed a lower structure, that of the next charge, so its energy and levels aren't settled. That charge may be the lowest in mid-gap, so the energy there isn't settled.", "These numbers aren't settled, and are only for information. The charges that came out stable are 0, −1, −2 and −3. With the Fermi level at the valence-band top, the formation energy came out at 3.97 eV at a charge of −2. Counted from the valence-band top, the runs put the level (−1/−2) at 0.56 eV and the level (−2/−3) at 0.99 eV. In mid-gap the formation energy came out at 2.68 eV.", "The remaining notes are on the crystal's structure and ground state.", "At its size, the gap in r²SCAN+rVV10 is typically 20 to 40% too narrow, by our tests, and can be under half the real one."]}, "run_times": {"this_property": ["Our DFT code, r²SCAN single point, 2 runs (6 atoms): 6 s (100 k-points) and 6 s (294 k-points) on 4 vCPUs (AMD EPYC).", "Our DFT code, r²SCAN single point with band energies, 2 runs (6 atoms, 196 k-points): 7 s (bands at 17 k-points) and 11 s (bands at 123 k-points) on 4 vCPUs (AMD EPYC).", "Our DFT code, HSE06 single point with band energies (6 atoms, 128 k-points, bands at 2 k-points): 37 s on 16 vCPUs (Intel Xeon).", "Our DFT code, r²SCAN single point with band energies (6 atoms, 144 k-points, bands at 4 k-points): 7 s on 4 vCPUs (Intel Xeon).", "Our DFT code, r²SCAN DFPT Γ-point phonons, permittivity and Born charges with their ground state (6 atoms, 196 k-points, 1,176-point k-mesh for the density and further k-points of its own for the field's response): 56 s on 16 vCPUs (Intel Xeon).", "pydefect, finite-size charge corrections, 34 runs: 2 to 4 s each on 4 vCPUs, summing to 75 s.", "Its runs, timed or not, include those on the perfect crystal, and any on an element, but not those behind its hull of competing phases."]}}